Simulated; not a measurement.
{"formula": "CsAs2Se3", "space_group": "Pnma", "property": "point defect", "of": {"defect": "I on Se's site", "site": ["Se", "4c", 0.0945, 0.25, 0.5936]}, "method": {"name": "r²SCAN+rVV10 supercell at one k-point, searched from several starting structures in PBEsol, corrected for its size, and set against HSE06's band edges", "program": "VASP 6.6.1, with our DFT code for the band edges and the permittivity, and pydefect 0.10.1 for the correction"}, "notes": ["Charges from +1 to −1 were calculated, in a supercell of 96 atoms whose images lie 14.9 Å apart. There, at one mean-value k-point, away from Γ, VASP relaxed twelve defect structures with PBEsol, and then, with r²SCAN+rVV10, the best at each charge that the defect held. A relaxation stops, often at its first step in the second functional, once it is predicted to gain under 4 meV more in the first or 8 meV in the second, and that gain is counted. One that runs out of steps may have up to 50 meV left. The size correction (after Kumagai and Oba) uses a static permittivity of 10.2 to 16.5 by axis. Of three sites it is on the one that is lowest at a charge of +1, by 0.14 and 0.22 eV in PBEsol. Its other charges were started only there, and on another site its levels may differ. Of the four sites that Se has, only three were calculated.", "I₂ is taken as no richer than at 1000 K and 1 bar, and all else is at 0 K.", "The remaining notes are on the crystal's structure and ground state.", "The gap in r²SCAN+rVV10 is typically 20 to 30% too narrow, by our tests."], "caution": "Some of these results are doubtful; see the notes after them.", "values": {"host_band_gap_eV": 2.08, "stable_charges": [1, 0, -1], "transition_levels": [{"charges": "+1/0", "above_valence_band_eV": 1.21, "below_conduction_band_eV": 0.87}, {"charges": "0/-1", "above_valence_band_eV": 1.35, "below_conduction_band_eV": 0.73}], "formation_energy_with_fermi_level_at_valence_band_top_eV": {"+1": 0.05, "0": 1.26, "-1": 2.62}, "formation_energy_with_fermi_level_in_mid_gap_eV": 1.09, "growth_for_these_energies": {"favours_the_defect": "most", "chemical_potentials_from_elements_at_0_K_eV": {"I": -1.06, "Se": -0.28}, "in_equilibrium_with": ["elemental As", "I₂ gas at 1000 K and 1 bar", "solid CsI from the Materials Project"]}, "unpaired_electrons": {"+1": 0, "0": 1, "-1": 0}, "capture_of_a_carrier": {"charge_before": 0, "captures": "hole", "zero_phonon_line_eV": 1.21, "relaxation_energy_eV": 0.4, "mean_phonon_energy_meV": 14, "huang_rhys_factor": 29.5, "classical_barrier_to_nonradiative_capture_eV": 0.41, "emission_peak_if_radiative_eV": 0.81, "emission_width_at_300_K_eV": 0.34}}, "structure": {"cell": {"a": 14.734, "b": 7.474, "c": 13.357}, "sites": [["Cs", "4c", 0.0808, 0.25, 0.0964], ["Cs", "4c", 0.4061, 0.25, 0.0886], ["As", "4c", 0.2896, 0.25, 0.434], ["As", "4c", 0.4852, 0.25, 0.7785], ["As", "8d", 0.2439, 0.5812, 0.2275], ["Se", "4c", 0.0945, 0.25, 0.5936], ["Se", "4c", 0.3918, 0.25, 0.57], ["Se", "8d", 0.1151, 0.5117, 0.3372], ["Se", "8d", 0.1396, 0.0085, 0.8545]], "relaxed_in": "r²SCAN+rVV10", "starting_structure": "a calculated one from the Materials Project"}, "ground_state": {"method": "r²SCAN+rVV10", "program": "our DFT code", "energy_above_hull_meV_per_atom": 0, "magnetic_order": "none"}, "notes_on_the_results": {"notes": ["Aligned by the mean electrostatic potential, HSE06's valence-band top lies 0.19 eV below r²SCAN+rVV10's, and its conduction-band bottom 0.23 eV above r²SCAN+rVV10's, whose gap is 1.67 eV with the supercell's settings. Unless it is said below, a deep level stays put while those edges move, so its depth changes by that edge's shift.", "At a charge of +1, it has 1 As at 2.75 Å, where Se had 1 As at 2.35 Å. At a charge of 0, with one unpaired electron and 59% of the atoms' spin on two As, it has 4 As at 3.11 to 3.40 Å, 3 Cs at 3.76 to 3.79 Å and 2 Se at 3.77 Å, where Se had 4 As at 2.35 to 3.58 Å, 3 Cs at 3.69 to 3.74 Å and 2 Se at 3.96 Å, and lies 0.3 Å off the site. At a charge of −1, it has 4 As at 3.27 to 3.35 Å, 2 Se at 3.73 Å and 3 Cs at 3.74 to 3.79 Å, where Se had 3 As at 2.35 to 3.23 Å and 3 Cs at 3.69 to 3.74 Å, and lies 0.4 Å off the site.", "At a charge of 0 the defect can capture a hole from the valence-band top, which frees 1.21 eV. The atoms then move, by 5.9 amu^½ Å in mass-weighted distance, and give 0.40 eV to phonons, so the emission peaks at 0.81 eV. Of that relaxation, 0.02 eV is the correction for the cell's size, mostly for the ions' polarisation beyond it. The motion and its forces are only those within the cell. By the forces that set off that motion, the phonons' mean energy is 14 meV, and so the Huang–Rhys factor is 29. That makes the band 0.17 eV wide at half its height in the cold, and 0.34 eV at 300 K. The two states' parabolas cross 0.41 eV up, which is the classical barrier to capture without light. Any error in HSE06's gap passes into these energies. Stiff modes rule the phonons' mean energy, so the Huang–Rhys factor is a lower bound. In our tests in GaN, this method's emission peaks were 0.15 to 0.9 eV too low.", "The charge 0 is stable by only 0.07 eV, which is within this method's error, so it may not be stable at all. Only the nearest neighbours are listed, so longer bonds may be left out."], "on_the_method": {"known_error": "Twenty donors' levels were 0.15 eV from measured ones on average, but the seven deeper than 0.1 eV were 0.4 off and the worst 1.4; formation energies were 0.5 eV off for Schottky and Frenkel pairs, nearly all in halides, and a like calculation of neutral oxygen vacancies was 0.8 eV off."}}, "run_times": {"this_property": ["Our DFT code, r²SCAN single point, 2 runs (48 atoms): 22 s (12 k-points) and 33 s (45 k-points) on 16 vCPUs (AMD EPYC).", "Our DFT code, r²SCAN single point with band energies, 3 runs (48 atoms): from 36 s (16 k-points, bands at 4 k-points) to 1.9 min (12 k-points, bands at 57 k-points) on 16 vCPUs (AMD EPYC), summing to 4.0 min.", "Our DFT code, HSE06 single point with band energies (48 atoms, 4 k-points, bands at 3 k-points): 1.9 h on 32 vCPUs (AMD EPYC).", "Our DFT code, r²SCAN DFPT Γ-point phonons, permittivity and Born charges with their ground state (48 atoms, 12 k-points, further k-points of its own for the field's response): 8.6 min on 16 vCPUs (AMD EPYC).", "pydefect, finite-size charge corrections, 13 runs: 2 to 3 s each on 4 vCPUs, summing to 27 s.", "Its runs, timed or not, include those on the perfect crystal, and any on an element, but not those behind its hull of competing phases."]}}